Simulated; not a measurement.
{"material": "amorphous SiO₂/largely crystalline HfO₂ with an oxide layer of 75% Gd and 25% Ba", "family": "dipole layers between amorphous silica and largely crystalline hafnia", "design": {"dopant": "Ba", "codopant": "Gd", "share": 75}, "added_cations_1e14_per_cm2": {"Ba": 1.81, "Gd": 5.44}, "method": "Learned potentials made this structure. NEP89 quenched the two films, and PET-MAD relaxed them, and then, with every mass set to 25 u, melted the middle of the stack at 5000 K, held it at 3200 K for 4.5 ps, cooled it to 1400 K in 9 ps and then to 100 K, and relaxed it. r²SCAN in VASP at 420 eV (PAW, Γ point, dipole correction) then relaxed it for up to 12 steps, towards 0.12 eV/Å. Atoms tagged 0 stayed where the potentials put them, and those tagged 2 moved as one body. A threshold shift is the vacuum step of a blank, which is the same stack with a layer of HfO₂, less this stack's. The learned potential is poor for open 4f shells, so it melted Y in place of Gd, and only the DFT relaxation tells the two apart. There Gd is trivalent, with its 4f electrons held in the core, so their levels are left out of the gap. Our DFT code has no PAW file of Eu, Gd or Yb with 4f in the core, so VASP calculated these cells. The undoped ones are our DFT code's.", "check_against_measurements": "This method missed its check: for six elements, differences between mean shifts were 0.32 V off, where 0.25 was allowed and predicting no change gives 0.44. That supports a large change's direction, and not its size. The other quantities are unchecked. No measured shift was compared for Ba. Measured with Gd alone, in other stacks: about −0.35 V from a cap of unknown dose, though +0.11 V without the gate's silicon overlayer (Caraveo-Frescas et al., Applied Physics Letters, 2012).", "limits": "There is no silicon channel, gate metal or fixed charge, and the layer was put at the interface by hand. The potentials have no explicit long-range electrostatics. PET-MAD's energies favour large dipoles more than r²SCAN's do, so it probably exaggerates differences between layers. The slab's free faces can set its gap. The melt's height is fixed by an assumed volume for each oxide, which the added thickness mostly repeats.", "note": "This is one small glass. Its step scatters from glass to glass by 0.6 to 1.2 V, depending on the layer, so only the mean of many is a prediction. A state's shares are of its weight inside VASP's PAW spheres, and another division would give other shares.", "zero_of_the_shifts": "The blank only adds HfO₂ to HfO₂, which should shift nothing, yet its vacuum step lies 0.26 ± 0.05 V from that of the stack with no layer, for an unknown cause. So the zero of these shifts is unsure by about that much, and those from the blank were mostly more negative than the measured ones.", "threshold_shift_of_all_cells_V": {"mean": -0.857, "standard_error": 0.074, "cells": 128, "mean_from_the_stack_with_no_layer": -0.592}, "r2SCAN": {"vacuum_step_hafnia_less_silica_eV": 0.359, "slab_gap_eV": 3.52, "highest_filled_state_shares": {"O": 0.94, "Si": 0.0, "Hf": 0.06, "Gd": 0.0, "Ba": 0.0}, "lowest_empty_state_shares": {"O": 0.53, "Si": 0.41, "Hf": 0.01, "Gd": 0.04, "Ba": 0.01}, "threshold_shift_V": -2.283, "largest_force_left_eV_per_angstrom": 0.108, "dopants": {"Ba": {"effective_coordination_number": 4.48, "oxygen_bond_angstrom": 2.662, "share_of_its_oxygens_on_Si": 0.33, "share_of_its_oxygens_on_Hf": 0.67}, "Gd": {"effective_coordination_number": 5.51, "oxygen_bond_angstrom": 2.278, "share_of_its_oxygens_on_Si": 0.16, "share_of_its_oxygens_on_Hf": 0.84}}, "Si_O_Si_bridges": 46, "oxygens_on_one_Si": 4, "O_O_bonds": 0}, "structure_from_the_learned_potentials": {"cell_angstrom": [10.5, 10.5, 29.0], "elements": "O O O O O Si O Si O O O O Si O Si O Si O Si O O O O Si O Si Si Si O Si O O O Si O Si Si O Si Si O O Si O O Si O Si O O O O O O O Si Si O O O O Si O O O O O O Si O O Si O O O O Hf O Hf Hf Hf Hf O O O O O O O Hf O O O O O O Hf O Hf Hf O O O O O O Hf O O O O Hf O Hf O O O Hf O Hf O O O O Hf O O O O O Hf Hf Hf O O Hf Hf O O Hf O Hf Hf Hf O O Gd Gd O Gd Ba Gd O O O O Gd O Gd Ba O O O", "tags": "1110100010101001100111111110100100011111110100100011001110100000010000101121112222212122212111212212111121221121212122222211221222121111121121121111111111111111111", "positions_angstrom": [[4.939, 9.446, 10.174], [2.779, 7.986, 10.049], [7.839, 5.666, 12.574], [7.817, 4.798, 7.953], [0.54, 2.969, 9.774], [1.522, 1.25, 6.203], [5.402, 3.393, 7.696], [4.64, 0.647, 6.334], [3.975, 10.226, 14.868], [2.52, 8.545, 5.383], [4.446, 4.697, 9.689], [1.077, 5.396, 6.683], [4.359, 0.307, 9.382], [9.558, 6.74, 7.914], [8.636, 4.002, 6.797], [9.628, 0.89, 9.471], [4.057, 8.313, 11.066], [3.071, 0.876, 6.089], [10.462, 2.067, 8.556], [3.708, 9.152, 12.427], [0.309, 8.487, 13.853], [7.606, 6.522, 9.949], [4.024, 1.434, 13.006], [0.586, 5.52, 10.984], [10.056, 1.652, 11.925], [0.002, 8.271, 12.308], [4.426, 10.354, 13.341], [1.106, 8.886, 6.1], [9.017, 7.842, 11.837], [4.436, 5.568, 5.701], [0.708, 10.421, 5.64], [4.318, 1.63, 10.382], [4.964, 9.688, 5.7], [10.241, 6.297, 6.495], [1.336, 2.779, 5.597], [7.231, 9.376, 12.689], [3.67, 5.231, 10.978], [8.185, 10.331, 11.69], [3.661, 2.322, 11.715], [9.592, 0.317, 11.039], [4.272, 6.667, 11.501], [9.881, 5.399, 9.925], [2.011, 4.146, 6.229], [2.054, 2.264, 11.728], [1.316, 8.785, 7.727], [4.153, 4.334, 8.181], [4.246, 1.38, 18.054], [5.995, 3.208, 6.172], [0.04, 7.7, 5.717], [4.352, 5.691, 7.322], [0.208, 9.646, 11.385], [6.585, 8.05, 11.886], [7.597, 3.036, 6.066], [9.241, 5.176, 5.828], [2.843, 10.344, 9.074], [0.586, 2.77, 11.37], [7.731, 6.9, 11.557], [9.753, 3.099, 7.538], [1.06, 5.511, 15.452], [5.626, 4.54, 5.307], [3.855, 8.33, 7.621], [4.02, 8.399, 5.992], [4.667, 7.1, 5.256], [5.421, 1.825, 5.568], [1.115, 1.322, 7.748], [5.976, 10.354, 12.958], [2.792, 3.655, 7.583], [5.012, 0.698, 7.918], [2.661, 8.774, 8.644], [3.067, 4.83, 5.187], [4.014, 3.943, 12.004], [8.626, 5.834, 8.883], [3.924, 6.819, 17.973], [5.694, 1.095, 20.248], [2.178, 2.113, 23.811], [9.035, 1.072, 16.301], [3.878, 7.639, 19.778], [5.717, 6.983, 15.598], [7.427, 8.51, 23.384], [2.176, 5.924, 22.289], [0.427, 8.512, 23.387], [0.427, 3.26, 23.386], [7.428, 7.037, 21.996], [7.294, 6.86, 18.016], [0.426, 9.762, 21.802], [0.07, 9.201, 18.888], [0.428, 1.789, 21.997], [5.678, 7.366, 23.81], [0.428, 4.512, 21.804], [7.717, 2.545, 16.2], [9.175, 9.804, 23.758], [9.181, 1.177, 20.038], [2.22, 6.253, 20.235], [6.025, 2.435, 15.234], [9.176, 2.113, 23.81], [5.586, 8.763, 20.012], [3.928, 8.51, 23.388], [7.426, 1.788, 21.996], [5.786, 10.291, 18.64], [5.676, 5.924, 22.288], [7.281, 1.424, 18.144], [2.331, 3.45, 18.948], [5.671, 6.272, 20.139], [7.753, 8.893, 14.129], [2.177, 7.364, 23.813], [9.148, 6.627, 20.131], [5.676, 0.675, 22.286], [9.177, 7.364, 23.812], [7.704, 9.449, 19.004], [2.173, 8.709, 20.02], [3.925, 4.51, 21.805], [0.59, 7.42, 19.804], [7.426, 9.761, 21.801], [1.903, 4.228, 16.795], [3.925, 9.76, 21.803], [1.883, 9.238, 16.663], [2.174, 9.805, 23.761], [2.176, 0.675, 22.287], [0.427, 7.038, 21.997], [9.177, 0.676, 22.285], [5.677, 2.114, 23.811], [5.676, 4.556, 23.763], [9.154, 8.995, 16.669], [0.112, 3.721, 17.686], [7.427, 3.26, 23.387], [3.927, 1.788, 21.998], [0.28, 4.248, 12.052], [3.926, 7.037, 22.0], [7.425, 4.511, 21.803], [2.174, 4.555, 23.764], [7.403, 2.544, 19.843], [9.177, 5.925, 22.288], [7.281, 7.668, 19.851], [9.043, 3.686, 19.655], [2.231, 1.092, 20.123], [1.91, 10.108, 18.592], [3.892, 2.429, 19.731], [9.176, 4.554, 23.76], [6.098, 9.43, 16.787], [9.145, 0.038, 18.087], [5.677, 9.806, 23.76], [0.373, 2.621, 19.381], [7.46, 8.037, 15.976], [3.927, 3.26, 23.388], [0.464, 6.55, 18.022], [8.667, 3.558, 14.781], [9.696, 5.202, 14.145], [5.496, 5.258, 18.004], [0.759, 6.866, 11.857], [0.353, 7.693, 16.129], [0.483, 0.662, 14.888], [4.144, 8.433, 16.397], [2.115, 5.216, 10.527], [3.903, 9.404, 18.378], [8.867, 6.492, 15.682], [3.983, 4.166, 16.653], [9.079, 5.332, 18.079], [7.359, 4.131, 17.357], [4.093, 1.953, 15.975], [5.909, 4.894, 14.168], [2.008, 2.59, 15.725], [5.6, 3.544, 19.488], [0.531, 1.095, 18.082]]}, "structure_after_r2SCAN": {"cell_angstrom": [10.5, 10.5, 29.0], "elements": "O O O O O Si O Si O O O O Si O Si O Si O Si O O O O Si O Si Si Si O Si O O O Si O Si Si O Si Si O O Si O O Si O Si O O O O O O O Si Si O O O O Si O O O O O O Si O O Si O O O O Hf O Hf Hf Hf Hf O O O O O O O Hf O O O O O O Hf O Hf Hf O O O O O O Hf O O O O Hf O Hf O O O Hf O Hf O O O O Hf O O O O O Hf Hf Hf O O Hf Hf O O Hf O Hf Hf Hf O O Gd Gd O Gd Ba Gd O O O O Gd O Gd Ba O O O", "tags": "1110100010101001100111111110100100011111110100100011001110100000010000101121112222212122212111212212111121221121212122222211221222121111121121121111111111111111111", "positions_angstrom": [[4.943, 9.497, 10.12], [2.83, 7.986, 10.032], [7.678, 5.707, 12.415], [7.817, 4.798, 7.953], [0.545, 2.974, 9.748], [1.522, 1.25, 6.203], [5.402, 3.393, 7.696], [4.64, 0.647, 6.334], [3.87, 10.318, 14.728], [2.52, 8.545, 5.383], [4.436, 4.711, 9.679], [1.077, 5.396, 6.683], [4.329, 0.339, 9.366], [9.558, 6.74, 7.914], [8.636, 4.002, 6.797], [9.553, 0.927, 9.377], [4.133, 8.324, 11.039], [3.071, 0.876, 6.089], [10.462, 2.067, 8.556], [3.704, 9.178, 12.361], [0.189, 8.58, 13.666], [7.546, 6.571, 9.826], [3.989, 1.496, 12.922], [0.562, 5.52, 10.927], [9.969, 1.655, 11.833], [-0.096, 8.305, 12.14], [4.384, 10.422, 13.237], [1.106, 8.886, 6.1], [8.927, 7.857, 11.662], [4.436, 5.568, 5.701], [0.708, 10.421, 5.64], [4.243, 1.698, 10.306], [4.964, 9.688, 5.7], [10.241, 6.297, 6.495], [1.336, 2.779, 5.597], [7.135, 9.428, 12.533], [3.623, 5.268, 10.936], [8.104, 10.346, 11.531], [3.578, 2.36, 11.649], [9.516, 0.333, 10.925], [4.273, 6.666, 11.475], [9.827, 5.351, 9.911], [2.011, 4.146, 6.229], [1.98, 2.207, 11.698], [1.316, 8.785, 7.727], [4.153, 4.334, 8.181], [4.057, 1.444, 17.775], [5.995, 3.208, 6.172], [0.04, 7.7, 5.717], [4.352, 5.691, 7.322], [0.126, 9.651, 11.186], [6.461, 8.122, 11.691], [7.597, 3.036, 6.066], [9.241, 5.176, 5.828], [2.822, 10.351, 9.05], [0.535, 2.764, 11.343], [7.613, 6.95, 11.427], [9.753, 3.099, 7.538], [0.931, 5.637, 15.181], [5.626, 4.54, 5.307], [3.855, 8.33, 7.621], [4.02, 8.399, 5.992], [4.667, 7.1, 5.256], [5.421, 1.825, 5.568], [1.115, 1.322, 7.748], [5.919, 10.445, 12.802], [2.792, 3.655, 7.583], [5.012, 0.698, 7.918], [2.661, 8.774, 8.644], [3.067, 4.83, 5.187], [3.88, 3.973, 11.954], [8.626, 5.834, 8.883], [3.678, 6.887, 17.704], [5.501, 1.17, 19.917], [1.983, 2.206, 23.454], [8.83, 1.078, 16.028], [3.677, 7.743, 19.488], [5.544, 6.995, 15.356], [7.232, 8.603, 23.027], [1.981, 6.017, 21.931], [0.232, 8.604, 23.029], [0.232, 3.353, 23.029], [7.233, 7.13, 21.639], [7.092, 6.961, 17.719], [0.232, 9.855, 21.444], [-0.102, 9.238, 18.517], [0.233, 1.882, 21.639], [5.483, 7.458, 23.453], [0.233, 4.605, 21.446], [7.532, 2.558, 15.923], [8.98, 9.897, 23.4], [8.99, 1.226, 19.707], [2.034, 6.354, 19.91], [5.872, 2.454, 14.937], [8.981, 2.206, 23.452], [5.396, 8.847, 19.687], [3.733, 8.603, 23.03], [7.231, 1.881, 21.638], [5.581, 10.36, 18.326], [5.481, 6.017, 21.931], [7.074, 1.495, 17.832], [2.155, 3.517, 18.629], [5.479, 6.372, 19.816], [7.637, 8.868, 13.929], [1.982, 7.457, 23.455], [8.953, 6.73, 19.792], [5.481, 0.768, 21.928], [8.982, 7.456, 23.454], [7.505, 9.524, 18.696], [1.969, 8.795, 19.707], [3.73, 4.603, 21.448], [0.407, 7.498, 19.496], [7.232, 9.854, 21.443], [1.73, 4.358, 16.529], [3.73, 9.853, 21.446], [1.704, 9.406, 16.365], [1.98, 9.898, 23.403], [1.981, 0.768, 21.929], [0.232, 7.131, 21.64], [8.982, 0.768, 21.928], [5.482, 2.207, 23.454], [5.481, 4.649, 23.405], [8.927, 9.04, 16.41], [-0.052, 3.771, 17.361], [7.232, 3.353, 23.029], [3.732, 1.881, 21.64], [0.278, 4.253, 11.992], [3.732, 7.13, 21.643], [7.23, 4.604, 21.446], [1.979, 4.648, 23.406], [7.205, 2.598, 19.536], [8.982, 6.017, 21.93], [7.079, 7.766, 19.556], [8.85, 3.709, 19.315], [2.034, 1.183, 19.791], [1.733, 10.192, 18.299], [3.715, 2.51, 19.439], [8.981, 4.646, 23.402], [5.902, 9.451, 16.514], [8.955, 0.086, 17.806], [5.482, 9.899, 23.402], [0.194, 2.675, 19.044], [7.265, 8.045, 15.804], [3.732, 3.352, 23.03], [0.342, 6.561, 17.752], [8.561, 3.532, 14.532], [9.537, 5.249, 13.962], [5.311, 5.353, 17.695], [0.683, 6.9, 11.731], [0.185, 7.81, 15.924], [0.344, 0.759, 14.73], [3.927, 8.451, 16.106], [2.083, 5.26, 10.429], [3.704, 9.479, 18.091], [8.675, 6.508, 15.5], [3.797, 4.274, 16.323], [8.89, 5.394, 17.772], [7.152, 4.206, 16.968], [3.892, 2.057, 15.702], [5.759, 4.907, 14.013], [1.802, 2.755, 15.411], [5.419, 3.598, 19.168], [0.345, 1.151, 17.762]]}, "run_times": ["melt and quench of 2 cells with the learned potential PET-MAD, 64 runs (163 atoms): 2,073 to 5,103 s each on 4 vCPUs (AMD EPYC, Intel Xeon).", "r²SCAN relaxation in VASP, 128 runs (163 atoms): 1,079 to 4,768 s each on 16 vCPUs (AMD EPYC, Intel Xeon).", "HSE06 single point in VASP, 4 runs (163 atoms): 1,829 to 2,457 s each on 16 vCPUs (AMD EPYC, Intel Xeon)."]}